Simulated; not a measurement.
{"formula": "LuAg2", "space_group": "I4/mmm", "property": "relaxed structure and ground state", "method": {"name": "PBE+D3", "program": "dft", "in_general": "The crystal is relaxed with density functional theory in a plane-wave PAW code, using PBE+D3, with spin. That is PBE, a GGA functional, with the D3(BJ) correction for dispersion forces. DFT starts from a learned potential's guess (PET-MAD or PET-OMat) where that lies near the starting structure, and from the starting structure too where the guess goes far. A few collinear magnetic orders are tried wherever a moment survives, and the relaxation keeps the starting symmetry unless such an order lowers it. All this is at 0 K, for perfectly ordered crystals, without zero-point energy, spin–orbit coupling or a Hubbard U."}, "structure": {"cell": {"a": 3.612, "c": 9.07}, "sites": [["Lu", "2a", 0, 0, 0], ["Ag", "4e", 0, 0, 0.3309]], "relaxed_in": "PBE+D3", "starting_structure": "a calculated one from the Materials Project", "before_relaxation": {"space_group": "I4/mmm", "cell": {"a": 3.638, "c": 9.055}, "sites": [["Lu", "2a", 0, 0, 0], ["Ag", "4e", 0, 0, 0.3316]]}}, "values": {"volume_Å3_per_atom": 19.72, "density_g_per_cm3": 10.96, "formation_energy_eV_per_atom": -0.323, "band_gap_eV": 0.0, "magnetic_order": "none"}, "notes_on_the_results": {"notes": ["Relaxed LuAg₂: space group I4/mmm, 3 atoms in the primitive cell, 19.72 Å³ per atom, 10.96 g/cm³", "Neighbours: Lu has 10 Ag (8 at 2.98 and 2 at 3.00 Å) and 4 Lu at 3.61 Å. Ag has 5 Ag (4 at 2.95 and 1 at 3.07 Å) and 5 Lu (4 at 2.98 and 1 at 3.00 Å).", "Formation energy: −0.323 eV per atom, from hcp Lu (space group P6_3/mmc) and fcc Ag (space group Fm-3m).", "Magnetism: no moments. No lower state came from starting with parallel spins.", "Band gap (PBE+D3): none, so it is a metal. The density of states at the Fermi level, averaged over about 0.1 eV, is 0.34 per eV per atom."]}, "run_times": {"this_calculation": ["PBE+D3 single point, 4 runs (3 atoms): from 4 s (512 k-points, light settings) to 6 s (512 k-points, spin-polarised, light settings) on 4 vCPUs (AMD EPYC), summing to 21 s.", "PBE+D3 relaxation, 2 runs (3 atoms): 8 s (600 k-points, 5 steps) and 18 s (3,888 k-points, 6 steps) on 4 vCPUs (AMD EPYC).", "PBE+D3 single point with band energies (3 atoms, 864 k-points, bands at 336 k-points): 10 s on 4 vCPUs (AMD EPYC).", "s-dftd3, D3 dispersion energies at several volumes (3 atoms): 2 s on 4 vCPUs (AMD EPYC).", "Together these used 3.9 vCPU-minutes."]}}